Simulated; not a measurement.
{"formula": "Ce4Si2O7Se3", "space_group": "I4_1/amd", "property": "a calculation that gave no result", "of": {"calculation": "an absorption spectrum", "settings": {"gap": "HSE06", "wavelength": 589, "thickness": 500}}, "method": {"name": "an absorption spectrum, for the crystal as relaxed in r²SCAN", "program": "dft"}, "notes": ["The remaining notes are on the crystal's structure and ground state.", "r²SCAN leaves the 4f electron of trivalent Ce at the Fermi level, which can make an insulator a metal. A partly filled 4f shell has several states in r²SCAN, and a calculation can end in one that is up to 0.1 eV per atom above the lowest.", "Beside the open 4f shell of trivalent Ce, Eu or Yb, the gap in r²SCAN usually opens at the 4f levels, and was 4 to 8 times too narrow in our tests on five oxides.", "r²SCAN can choose the wrong magnetic order, or give one to a crystal that really has none."], "caution": "The crystal's structure or ground state is in some doubt; see the notes after the results.", "structure": {"origin_choice": 2, "cell": {"a": 12.219, "c": 14.593}, "sites": [["Ce", "16g", 0.172, 0.422, 0.875], ["Ce", "16h", 0, 0.0105, 0.333], ["Si", "16h", 0, 0.1267, 0.0935], ["O", "8e", 0, 0.25, 0.1385], ["O", "16h", 0, 0.0264, 0.1694], ["O", "32i", 0.1163, 0.1101, 0.0408], ["Se", "4a", 0, 0.75, 0.125], ["Se", "4b", 0, 0.25, 0.375], ["Se", "16f", 0.3531, 0, 0]], "relaxed_in": "r²SCAN", "starting_structure": "a calculated one from the Materials Project"}, "ground_state": {"method": "r²SCAN", "program": "dft", "energy_above_hull_meV_per_atom": 0, "magnetic_order": "antiferromagnetic", "kind_of_order_is_decided_in_this_method": false}, "notes_on_the_results": {"notes": ["It was stopped before it finished.", "The remaining notes are on the crystal's structure and ground state.", "The magnetic order is undecided, since the lowest states are too close to rank with confidence."]}, "run_times": {"this_calculation": ["r²SCAN single point with independent-particle optics, with its SCF unconverged, 4 runs (64 atoms, 45 k-points, spin-polarised): from 33 min (1 k-point for the optics, 277 empty bands) to 5.1 h (410 empty bands) on 16 vCPUs, summing to 8.8 h.", "r²SCAN single point with independent-particle optics, out of memory (64 atoms, 45 k-points, 410 empty bands, spin-polarised): 4 s on 32 vCPUs (Intel Xeon).", "r²SCAN single point with independent-particle optics (64 atoms, 45 k-points, 1 k-point for the optics, 277 empty bands, spin-polarised): 2.5 h on 32 vCPUs (Intel Xeon).", "Together these used 221 vCPU-hours."]}}